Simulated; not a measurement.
{"formula": "SrCuAuSi2", "space_group": "I-4m2", "property": "electric field gradients and quadrupole couplings", "method": {"name": "r²SCAN", "program": "dft", "known_error": "These runs use's own PAW data, which differ from the ground state's."}, "notes": ["The gradients are for atoms at rest. Vzz is the tensor's principal value of largest size. A coupling is the size of eQVzz/h, for the isotope's tabulated quadrupole moment Q (Stone, IAEA, INDC(NDS)-0833, 2021).", "Spin–orbit coupling is left out, which can move the gradients at and beside Au. In our tests it moved some heavy elements' by next to nothing, and Bi's in Bi₂Se₃ by over half."], "caution": "Some of these results are doubtful; see the notes after them.", "structure": {"cell": {"a": 4.282, "c": 10.125}, "sites": [["Sr", "2a", 0, 0, 0], ["Cu", "2c", 0, 0.5, 0.25], ["Au", "2d", 0, 0.5, 0.75], ["Si", "4e", 0, 0, 0.3812]], "relaxed_in": "r²SCAN", "starting_structure": "a calculated one from the Open Quantum Materials Database"}, "values": {"sites": {"Sr": {"Vzz_1e21_V_per_m2": 0.49, "asymmetry": 0.0, "isotope": "87Sr", "quadrupole_coupling_size_MHz": 3.61, "highest_NQR_line_MHz": 0.602}, "Cu": {"Vzz_1e21_V_per_m2": -0.5, "asymmetry": 0.0, "isotope": "63Cu", "quadrupole_coupling_size_MHz": 2.67, "highest_NQR_line_MHz": 1.33}, "Au": {"Vzz_1e21_V_per_m2": -3.51, "asymmetry": 0.0, "Vzz_axis": "along c", "isotope": "197Au", "quadrupole_coupling_size_MHz": 46.4, "highest_NQR_line_MHz": 23.2}, "Si": {"Vzz_1e21_V_per_m2": -1.05, "asymmetry": 0.63}}}, "ground_state": {"method": "r²SCAN", "program": "dft", "energy_above_hull_meV_per_atom": 34, "magnetic_order": "none"}, "notes_on_the_results": {"notes": ["By Löwdin's projections in the DFT code, Au's d orbitals hold 9.56 electrons, and dxy + dx²−y² − (dxz + dyz)/2 − dz² is +0.02, with z along the axis of Vzz. These counts move charge from anions to cations, so they compare only between sites with like neighbours, and to about 0.03 electron. A positive imbalance makes Vzz more positive, but uneven p orbitals, which aren't counted, often outweigh it.", "The gradient at Au is less sure than the known error says. Those of linear gold(I) were 11 to 38% too small, and those of square-planar gold(III) up to 1.9 mm/s off, most of all where the measured one is near zero.", "At Sr, Cu and Si, a coarser mesh of k-points may change the gradient by up to a quarter, or by 0.04 × 10²¹ V/m² where it is small."]}, "run_times": {"this_property": ["r²SCAN single point with electric field gradients (5 atoms, 4,608 k-points): 81 s on 4 vCPUs (Intel Xeon).", "r²SCAN single point with electric field gradients on a coarser k-mesh as a check (5 atoms, 2,025 k-points): 30 s on 4 vCPUs (Intel Xeon).", "r²SCAN single point (5 atoms, 972 k-points): 18 s on 4 vCPUs (AMD EPYC).", "Together these used 8.6 vCPU-minutes."]}}